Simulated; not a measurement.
{"formula": "Rb2NaInSb2", "space_group": "Ibam", "property": "refractive index and optical absorption", "method": {"name": "r²SCAN+rVV10 by independent particles, moved to HSE06's gap, without excitons, local fields, phonons or spin–orbit coupling", "program": "dft", "known_error": "In our tests on 54 crystals with direct gaps over 1.2 eV, it missed the refractive index measured below the gap by 3% on average, while Abbe numbers were about a quarter too high, and absorption near the edge was often only half the measured."}, "notes": ["If p, d or f levels of Sb form a band edge, spin–orbit coupling mixes them, which can brighten a weak or forbidden transition, though not one that parity forbids, and can shrink the spread between polarisations.", "The onsets share the error of HSE06's gap. In our tests on 150 semiconductors to which it gave 1 to 4 eV, HSE06 missed the measured gap by 0.3 eV on average, and was up to about 1 eV too narrow in ionic ones.", "Coordinates of k are in the reciprocal axes of the conventional cell.", "The remaining notes are on the crystal's structure and ground state.", "Without spin–orbit coupling, a narrow gap in r²SCAN+rVV10 of a compound of Sb, Te, Hg or Tl can be too wide as well as too narrow.", "With spin–orbit coupling a gap in r²SCAN+rVV10 is usually too narrow, so it needn't be nearer the real one than the gap without."], "caution": "Some of these results are doubtful; see the notes after them.", "values": {"refractive_index_at_long_wavelengths": 2.8, "electronic_permittivity": 7.82, "refractive_index_at_589_nm": 3.51, "refractive_index_at_589_nm_by_polarisation": {"along a": 3.64, "along b": 3.33, "along c": 3.58}, "birefringence_at_long_wavelengths": 0.201, "birefringence_at_589_nm": 0.309, "abbe_number": null, "onset_of_direct_absorption_at_1_per_μm_eV": 1.71, "onset_above_band_gap_eV": 0.38, "onset_of_direct_absorption_at_10_per_μm_eV": 2.03, "direct_absorption_at_589_nm_per_μm": 12, "efficiency_of_an_ideal_solar_cell_0.5_μm_thick_by_direct_absorption_percent": 22.2}, "structure": {"cell": {"a": 7.223, "b": 16.509, "c": 7.247}, "sites": [["Rb", "8j", 0.2365, 0.171, 0], ["Na", "4a", 0, 0, 0.25], ["In", "4b", 0.5, 0, 0.25], ["Sb", "8j", 0.2201, 0.4003, 0]], "relaxed_in": "r²SCAN+rVV10", "starting_structure": "a calculated one, made by putting other elements into a structure from the Materials Project or the Crystallography Open Database and relaxing it with the learned potential PET-OMat"}, "ground_state": {"method": "r²SCAN+rVV10", "program": "dft", "energy_above_hull_meV_per_atom": 0, "magnetic_order": "none"}, "notes_on_the_results": {"notes": ["Every transition is moved up by 0.30 eV, which makes the least direct gap 1.35 eV, as in HSE06. The band gap in HSE06 is 1.33 eV, and without phonons nothing is absorbed between the two.", "The transition across r²SCAN+rVV10's least direct gap, at the zone-boundary point k = (0, 1, 0), is forbidden or nearly so: its Kane energy 2|p|²/m is under 0.01 eV. The first transition at that point whose mean Kane energy is 1 eV or more lies 1.32 eV higher.", "Direct absorption that is under 1 per μm, but can still matter in a thick piece, begins at the least direct gap of 1.35 eV.", "Some polarisation reaches 1 per μm at 1.62 eV, and at 1.77 eV all of them do, a spread of 0.15 eV. By axis, it is first reached at 1.62 eV along a, 1.77 eV along b and 1.73 eV along c.", "Up to 8 eV, the mean ε₂, smoothed by 0.1 eV, has a peak of 14 at 3.9 eV.", "Light of 589 nm lies above the direct gap, so the index there is the real part of a complex one, which we haven't tested and which can change fast with the wavelength. The mean index rises by 0.2163 from 656 to 486 nm, for an Abbe number of 11.6, which doesn't count, since the crystal absorbs at or near those wavelengths.", "Sunlight (AM1.5G) offers 35.2 mA/cm² above the band gap of 1.33 eV, of which a film 500 nm thick on a mirror, with no reflection at its front, absorbs 23.5. With only the radiative loss of a perfect absorber with that gap, a film's efficiency would be 22.2%.", "Spin–orbit coupling, which is left out, narrows the least direct gap by 0.17 eV, and may move the onsets by as much."]}, "run_times": {"this_property": ["HSE06 single point with band energies (12 atoms, 32 k-points, bands at 5 k-points): 29 s on 16 vCPUs (Intel Xeon).", "r²SCAN+rVV10 single point with independent-particle optics (12 atoms, 36 k-points, 18-point k-mesh for the optics, 144 bands, k·p interpolation between the k-points): 1.9 min on 4 vCPUs (Intel Xeon).", "r²SCAN+rVV10 single point with independent-particle optics (12 atoms, 36 k-points, 1 k-point for the optics, 21 empty bands): 49 s on 4 vCPUs (Intel Xeon).", "Together these used 19 vCPU-minutes."]}}